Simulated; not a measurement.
{"material": "amorphous Zr₅₀Ti₄₀Ba₁₀ oxide", "nominal_atomic_percent": {"Ba": 3.45, "O": 65.52, "Ti": 13.79, "Zr": 17.24}, "how_its_cells_were_made": "The learned potential PET-MAD-S 1.6 cooled 6 melts of about 100 atoms (starting temperature 3700 to 4200 K) at 81 to 92 K/ps, with its pressure corrected to DFT's, to 45% of their starting temperature, and then to 300 K in a few ps. VASP, in r²SCAN+rVV10 without spin, then relaxed each glass's atoms and volume at 0 K. Springs kept the hot anions from pairing. So fast a quench leaves more disorder than a real glass has, and the composition may really crystallise or unmix.", "cell": "Number 2 of 6. One cell's values scatter about the glass's.", "atoms_in_the_cell": {"Ba": 4, "O": 64, "Ti": 13, "Zr": 17}, "structure": {"method": "A learned potential's quench, last relaxed in r²SCAN+rVV10 by our DFT code.", "cubic_cell_side_angstrom": 10.863, "positions_angstrom": {"Ba": [[5.9, 4.84, 1.87], [8.94, 4.46, 10.25], [5.73, 10.32, 6.65], [9.35, 8.71, 2.54]], "O": [[10.51, 5.28, 1.04], [9.51, 5.96, 3.4], [0.8, 9.85, 4.82], [2.26, 1.7, 3.75], [6.38, 3.66, 10.35], [0.38, 8.03, 0.65], [1.46, 1.43, 9.6], [3.99, 5.82, 8.38], [6.68, 1.51, 0.66], [5.83, 6.34, 10.45], [8.45, 10.07, 0.45], [9.62, 8.22, 5.91], [4.98, 2.19, 2.67], [8.17, 5.88, 5.81], [4.67, 8.92, 9.46], [4.69, 10.37, 3.09], [1.83, 4.08, 9.6], [1.27, 7.16, 5.09], [8.73, 3.22, 1.8], [4.33, 8.09, 1.27], [5.67, 4.99, 6.75], [9.29, 10.72, 7.71], [5.45, 10.29, 0.67], [0.84, 9.75, 7.42], [3.24, 10.34, 5.65], [6.48, 1.41, 4.9], [6.92, 2.99, 7.84], [3.0, 8.35, 3.55], [5.93, 8.57, 4.71], [4.79, 6.56, 3.72], [7.05, 10.7, 8.97], [8.81, 1.71, 9.87], [6.66, 7.81, 7.09], [10.71, 10.37, 9.93], [3.5, 5.74, 5.8], [8.56, 2.95, 5.76], [4.05, 8.1, 6.86], [7.62, 8.18, 9.57], [2.33, 9.64, 10.42], [10.35, 5.74, 7.13], [1.29, 3.55, 1.83], [3.6, 3.8, 0.67], [1.92, 7.62, 8.01], [6.45, 4.04, 4.53], [9.75, 8.31, 8.67], [4.57, 1.01, 9.34], [7.72, 5.41, 8.28], [10.74, 1.07, 1.27], [0.35, 1.4, 6.53], [2.08, 6.28, 2.06], [0.7, 4.62, 4.46], [4.03, 2.79, 5.82], [7.74, 0.63, 2.79], [10.39, 3.32, 8.42], [6.75, 8.05, 2.05], [10.24, 2.33, 3.94], [4.29, 3.42, 8.5], [9.02, 0.05, 5.07], [3.5, 4.17, 3.42], [2.57, 7.06, 10.4], [3.03, 1.13, 0.69], [0.3, 6.03, 9.51], [1.64, 10.1, 2.0], [1.81, 3.89, 6.85]], "Ti": [[4.08, 10.47, 10.4], [3.56, 7.47, 8.79], [3.68, 4.22, 6.88], [5.95, 0.67, 2.14], [2.94, 2.94, 2.24], [8.61, 9.81, 9.48], [8.46, 1.59, 4.5], [10.29, 9.98, 6.17], [7.45, 4.25, 6.38], [1.18, 0.28, 0.33], [5.15, 8.36, 3.08], [0.62, 4.7, 8.16], [5.31, 2.71, 4.49]], "Zr": [[10.28, 4.2, 2.69], [8.75, 1.28, 1.04], [2.12, 8.74, 6.21], [5.82, 4.92, 8.94], [0.65, 8.32, 9.53], [10.29, 6.28, 5.21], [2.71, 6.11, 3.97], [3.15, 2.59, 9.96], [10.58, 1.24, 8.47], [6.68, 1.79, 9.4], [5.35, 6.9, 5.82], [6.15, 8.25, 0.09], [2.66, 10.53, 3.77], [1.47, 5.37, 0.28], [2.33, 8.24, 1.4], [8.42, 7.18, 7.59], [1.01, 2.62, 5.13]]}}, "density": {"method": "The volume that VASP's r²SCAN+rVV10 gave after the learned potential's quench.", "known_error": "It was 4% from the measured density (root mean square) in 45 oxide glasses and dense films.", "g_per_cm3": 4.85}, "thermal_conductivity": {"method": "Calculated by the harmonic theory of Allen and Feldman, in r²SCAN+rVV10 without spin, by our plane-wave PAW DFT code. That relaxed the cell's atoms again at its volume, to 0.003 eV/Å, and found its force constants by perturbation theory, at 500 eV and Γ. They were interpolated to 4×4×4 wavevectors, with the long-ranged forces of the Born charges. A mode's diffusivity sums its couplings to the others by the heat flux, and we gave that sum's delta function a Gaussian's standard deviation of 1.2 meV, which is four spacings of the lower half of the modes. The modes have Bose–Einstein statistics, and the structure is frozen at every temperature. Anharmonicity, the long free paths of sound waves, any electrons' heat and a film's interfaces are left out.", "known_error": "It usually reads low, and it failed its check on films. For about 55 bulk oxide glasses at room temperature, it gave a median 0.8 of the measured value, and 0.65 to 1.1 for eight in ten. About a quarter of those were measured as diffusivities, which we multiplied by our own heat capacities. For 19 oxide and nitride films the median was 0.8 too, but that range was 0.5 to 1.6, and it predicted the changes between one laboratory's films no better than assuming none. In–Zn and In–Ga–Zn oxides read 0.45 to 0.75, and no oxide of Hf or Zr could be checked. Other temperatures are nearly unchecked, and the cold values can be much lower still, as Si₃N₄'s was at 100 K.", "cautions": ["Some of these results are doubtful; see the notes after them."], "at_300_k_w_per_m_k": 0.92, "along_x_y_and_z_at_300_k_w_per_m_k": [0.867, 0.943, 0.949], "by_temperature_w_per_m_k": {"100 K": 0.451, "150 K": 0.631, "200 K": 0.761, "250 K": 0.854, "300 K": 0.92, "400 K": 1.0, "500 K": 1.05, "600 K": 1.08}, "notes_on_the_results": {"cautions": ["In this cell, some interpolated modes away from Γ are imaginary, and are left out."]}}, "dielectric_response": {"method": "Perturbation theory in r²SCAN+rVV10 by our DFT code, on a shifted 2×2×2 mesh, with the ions' part from the harmonic modes at Γ. One soft mode can dominate that part in a cell.", "known_error": "These weren't themselves checked against measurements. In 356 oxide cells both constants were a median 2% above those of a method in VASP, whose static constant erred by about 25% against measured oxides. That one was 1.6 to 1.8 times too high for five of nine films with much La or Zr, and only 0.4 to 0.6 of the four highest measured constants, those of Nb₂O₅, SrTa₂O₆, LaLuO₃ and a bismuth borate.", "electronic_dielectric_constant": 4.68, "static_dielectric_constant": 25.3, "mean_born_charges_e": {"Ba": 2.88, "O": -2.55, "Ti": 4.93, "Zr": 5.17}}, "run_times": ["r²SCAN+rVV10 relaxation, perturbation theory with a field and Allen–Feldman sums in our DFT code (98 atoms): 518 s on 16 vCPUs (AMD EPYC)."]}